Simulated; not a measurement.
{"formula": "CaCu2GeS4", "space_group": "I-42m", "property": "piezoelectric response", "method": {"name": "r²SCAN, from the Berry phases and stresses of strained cells, the Born charges and the vibrations at Γ, at 0 K", "program": "dft", "known_error": "In our tests of r²SCAN on three crystals like wurtzite, d₃₃ was 2 to 20% from the measured one, and a soft crystal's coefficients, or those whose electrons' and atoms' parts largely cancel, can be much further off."}, "notes": ["The coefficients are the independent ones of one domain, in Voigt's notation, with x along a and y in the plane of a and b. e is for a held strain, and d for a free crystal. Both change sign in the inverted crystal.", "The remaining notes are on the crystal's structure and ground state.", "r²SCAN puts Cu's and Ag's filled d levels too high, so such a compound's gap is typically 0.6 to 1.1 eV too narrow, and can close."], "structure": {"cell": {"a": 5.884, "c": 9.432}, "sites": [["Ca", "2a", 0, 0, 0], ["Cu", "4d", 0, 0.5, 0.25], ["Ge", "2b", 0, 0, 0.5], ["S", "8i", 0.2134, 0.2134, 0.3579]], "relaxed_in": "r²SCAN", "starting_structure": "a calculated one from the Alexandria database"}, "values": {"largest_longitudinal_e_C_per_m2": 0.55, "largest_longitudinal_d_pC_per_N": 14.2, "largest_shear_d_pC_per_N": 49.2, "size_of_hydrostatic_d_pC_per_N": 0.0, "largest_longitudinal_g_mV_m_per_N": 139, "largest_thickness_coupling_k2_percent": 3.5, "largest_shear_thickness_coupling_k2_percent": 14.7, "largest_clamped_film_e31f_C_per_m2": 0.87, "largest_harvesting_figure_GPa": 8.1, "e_C_per_m2": {"e14": -0.32, "e36": -0.81}, "d_pC_per_N": {"d14": -12.3, "d36": -49.2}, "elastic_constants_GPa": {"C11": 104, "C12": 69.3, "C13": 59.6, "C33": 57.4, "C44": 25.6, "C66": 16.4}}, "ground_state": {"method": "r²SCAN", "program": "dft", "energy_above_hull_meV_per_atom": 65, "magnetic_order": "none"}, "notes_on_the_results": {"notes": ["The longitudinal e is largest in size along (x, y, z) = (0.58, 0.58, 0.58), at −0.55 C/m². Of that, +0.55 comes from the electrons with the atoms held, and −1.10 from the atoms' shifts.", "A plate's most nearly longitudinal thickness vibration has a coupling k² of up to 3.5%, with the plate's normal along (x, y, z) = (0.55, 0.55, 0.63). Along it, the static permittivity with the cell held is 9.9, and the stiffness against stretching is 100 GPa. A shear thickness vibration's k² is up to 14.7%, with the normal along (x, y, z) = (0.75, 0.00, 0.66). Its motion is along (x, y, z) = (0.00, 1.00, 0.00), with an e of 0.56 C/m² in size and a stiffness at zero field of 20.4 GPa. The static permittivity along that normal is 10.0.", "In a film that its substrate holds in the plane, the transverse coefficient e₃₁,f, which is the charge on its faces for a stretch in the plane, is up to 0.87 C/m² in size, with the film's normal along (x, y, z) = (0.53, 0.53, 0.66). With that normal, e₃₁,f is +0.87 C/m² for a stretch along (x, y, z) = (0.71, −0.71, 0.00), against +0.42 for one across that. Of the +0.87, −0.65 comes from the electrons with the atoms held, and +1.52 from the atoms' shifts. The harvesting figure e₃₁,f²/ε is up to 8.1 GPa, with the normal along (x, y, z) = (0.54, 0.54, 0.64), where the film's relative permittivity is 10.6.", "In size, the largest longitudinal d is 14.2 pC/N, along (x, y, z) = (0.58, 0.58, 0.58). The largest voltage coefficient g of a plate with electrodes on its faces, which is d over the free crystal's permittivity, both along its normal, is 139 mV m/N, along (x, y, z) = (0.60, 0.60, 0.53). The largest shear coefficient of any cut is 49.2 pC/N in size, with the field along c, and the shear in the plane normal to the field. The crystal isn't polar, so an equal pressure on all sides gives no polarisation."]}, "run_times": {"this_property": ["r²SCAN DFPT Γ-point phonons, permittivity and Born charges with their ground state (8 atoms, 5×5×5 k-mesh, further k-points of its own for the field's response): 14 s on 16 vCPUs (AMD EPYC).", "r²SCAN single point with Berry-phase polarisation, 5 runs (8 atoms, 6×6×6 k-mesh): 19 to 40 s each on 4 vCPUs (Intel Xeon), summing to 2.4 min.", "Together these used 13 vCPU-minutes."]}}